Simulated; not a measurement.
{"molecule": "TaF4(NiPr2)", "what": "The cross section and rate for the ionisation of (diisopropylamido)tetrafluorotantalum by electrons, with its polarisability, in the gas", "formula": "C6H14F4NTa", "ligands": {"NiPr2": "diisopropylamido"}, "about": "Each species is calculated as one molecule in vacuum, in its lowest form found. Molecules are chosen to fill series, and some have never been made.", "series": ["The ions of TaF4X, in the gas"], "method": {"structure": "The lowest form found of the neutral, a singlet, from starts that the learned potential OrbMol-v2 proposed. It was relaxed in ωB97X-D3(BJ), in PySCF.", "cross_section": "The binary-encounter-Bethe (BEB) model of Kim and Rudd (Phys. Rev. A 50, 3954), a formula with no fitted constant, on the binding and kinetic energies of Hartree–Fock orbitals from PySCF 2.15.1. Those are in def2-TZVP. The level with the largest share (99%) of the orbital that ωB97X-D3(BJ)'s ion lacks is moved to ωB97M-V's vertical ionisation energy, as is any that lies above that, and the others keep Hartree–Fock's energies, which are often too deep. The rates depend strongly on those levels, so they're rougher than the peak. It's the total over all the ions that a collision gives, but leaves out excitation followed by autoionisation. Orbitals of like energies are listed together. Atoms beyond Ne have that basis uncontracted, and SBKJC core potentials, after Huo and Kim (Chem. Phys. Lett. 319, 576). Ionisation from those cores is left out.", "on_G₀W₀'s_levels": "The same sum, on ωB97X-D3(BJ)'s orbitals in that basis, with their binding energies from PySCF's G₀W₀ (density-fitted, by analytic continuation), and with no level moved. Each estimates a band of the photoelectron spectrum, without spin–orbit coupling, though beyond about 20 eV a real band often breaks up into satellites. Levels that DFT puts deeper than 40 eV only keep DFT's energies, and are marked so. A level's make-up is Löwdin's, in the free atoms' orbitals.", "dipole_and_polarisability": "ωB97M-V without its VV10 term, in PySCF, with all electrons in x2c-TZVPPall and diffuse functions. The polarisability is the electronic part alone, from the dipole in small static fields."}, "checks_against_measurements": ["On 1 measured peak cross section of a transition metal's compound, BEB on Hartree–Fock's levels is off by 0.30 Å² (2.0%), but that is too few to judge. BEB on G₀W₀'s levels is off by 9.7%.", "The rates, and the cross sections away from the peak, aren't checked.", "On 23 measured first photoelectron bands of transition metals' compounds (mostly closed shells), G₀W₀ is off by a mean of 0.25 eV (2.6%) and at most 0.7 eV, which passes the limit of 5% that was set beforehand. Their deeper levels aren't checked.", "On 16 measured polarisabilities (of hydrides, halides, three metallocenes and OsO4), ωB97M-V is off by a mean of 0.31 Å³ (3.6%), which passes the limit of 6% that was set beforehand, as do its trends. It had no case like this one, so this counts as unchecked."], "vertical_ionisation_energy_eV": {"ωB97M-V": 9.52, "PBE0-D3(BJ)": 9.33, "r²SCAN-D4": 9.15, "B2GP-PLYP-D3(BJ)": 9.57}, "Hartree–Fock_orbitals_[binding_eV,kinetic_eV,electrons]": [[11.0, 46.1, 2, "moved to the ionisation energy"], [13.0, 37.9, 2], [13.6, 34.2, 4], [14.4, 32.7, 4], [15.1, 29.9, 6], [15.8, 29.0, 2], [16.2, 34.6, 2], [16.3, 89.5, 2], [16.7, 38.9, 2], [16.8, 64.4, 2], [16.9, 75.5, 6], [17.1, 65.4, 2], [17.4, 76.6, 2], [17.8, 65.8, 4], [18.4, 64.5, 4], [18.9, 44.6, 2], [19.1, 68.0, 4], [19.5, 78.1, 2], [21.2, 36.9, 2], [23.1, 35.3, 2], [26.0, 35.0, 4], [27.5, 41.2, 2], [29.7, 36.4, 2], [33.6, 45.5, 2], [41.3, 107.1, 4], [42.4, 104.3, 4], [53.3, 47.4, 6], [92.0, 36.2, 2], [306.3, 435.9, 12], [424.2, 601.9, 2], [715.0, 1013.4, 8]], "BEB_cross_section_Å²": {"10 eV": 0.055, "12 eV": 0.298, "15 eV": 0.99, "20 eV": 4.72, "30 eV": 12.3, "50 eV": 19.8, "70 eV": 22.3, "100 eV": 22.9, "200 eV": 19.5, "500 eV": 12.1, "1000 eV": 7.53}, "its_peak": {"eV": 92, "Å²": 22.9}, "BEB_rate_coefficient_for_Maxwellian_electrons_m³_per_s": {"kT = 2 eV": {"value": 2.1e-16, "with_the_methods'_highest_and_lowest_ionisation_energies": [2e-16, 2.4e-16]}, "kT = 3 eV": {"value": 2.1e-15, "with_the_methods'_highest_and_lowest_ionisation_energies": [2.1e-15, 2.2e-15]}, "kT = 5 eV": {"value": 1.8e-14, "with_the_methods'_highest_and_lowest_ionisation_energies": [1.8e-14, 1.8e-14]}, "kT = 10 eV": {"value": 1.2e-13, "with_the_methods'_highest_and_lowest_ionisation_energies": [1.2e-13, 1.2e-13]}}, "on_G₀W₀'s_levels": {"G₀W₀_levels_[binding_eV,kinetic_eV,electrons,make-up]": [[9.8, 49.4, 2, "56% N 2p, 20% C 2p"], [12.0, 40.3, 2, "44% C 2p, 30% H 1s"], [12.7, 35.0, 4, "62% C 2p, 31% H 1s"], [13.4, 34.6, 4, "54% C 2p, 31% H 1s"], [13.7, 91.8, 2, "99% F 2p"], [13.9, 46.4, 2, "42% C 2p, 28% F 2p"], [14.1, 31.8, 2, "53% C 2p, 34% H 1s"], [14.2, 44.7, 2, "42% C 2p, 25% H 1s"], [14.4, 78.5, 8, "85% F 2p"], [14.7, 73.5, 2, "78% F 2p"], [14.8, 46.9, 4, "44% C 2p, 32% F 2p"], [15.3, 55.9, 2, "49% F 2p, 30% C 2p"], [15.5, 47.3, 2, "41% C 2p, 32% F 2p"], [15.5, 69.6, 2, "71% F 2p"], [15.7, 37.9, 2, "49% C 2p, 21% H 1s"], [15.9, 47.9, 2, "32% F 2p, 29% C 2p"], [16.4, 72.3, 4, "80% F 2p"], [16.5, 36.9, 2, "49% C 2p"], [16.7, 77.6, 2, "79% F 2p"], [17.4, 30.1, 2, "56% C 2p"], [19.0, 37.1, 2, "32% C 2p, 27% H 1s"], [20.7, 36.1, 2, "29% C 2s, 27% H 1s"], [23.0, 35.9, 4, "48% C 2s, 32% H 1s"], [23.9, 42.2, 2, "39% C 2s, 22% H 1s"], [25.7, 37.4, 2, "60% C 2s, 20% H 1s"], [28.4, 45.9, 2, "37% N 2s, 33% C 2s"], [35.3, 109.4, 4, "94% F 2s"], [36.1, 105.2, 4, "86% F 2s"], [47.7, 46.6, 6, "95% Ta 5p", "DFT's"], [82.0, 36.5, 2, "97% Ta 5s", "DFT's"], [280.3, 435.5, 12, "99% C 1s", "DFT's"], [393.0, 601.3, 2, "100% N 1s", "DFT's"], [673.3, 1012.9, 8, "100% F 1s", "DFT's"]], "BEB_cross_section_Å²": {"10 eV": 0.0183, "12 eV": 0.233, "15 eV": 1.55, "20 eV": 6.91, "30 eV": 15.7, "50 eV": 23.9, "70 eV": 26.5, "100 eV": 26.8, "200 eV": 22.5, "500 eV": 13.9, "1000 eV": 8.57}, "its_peak": {"eV": 88, "Å²": 26.9}, "BEB_rate_coefficient_for_Maxwellian_electrons_m³_per_s": {"kT = 2 eV": 2.7e-16, "kT = 3 eV": 2.9e-15, "kT = 5 eV": 2.4e-14, "kT = 10 eV": 1.5e-13}, "agreement": "Its first level, at 9.82 eV, is 3% above ωB97M-V's vertical ionisation energy. Its peak is 17% above that on Hartree–Fock's levels, and its rate at kT = 3 eV is 38% above theirs."}, "in_ωB97M-V": {"dipole_moment_D": 4.87, "mean_polarisability_Å³": 17.9}, "atoms_in_ωB97X-D3(BJ)_Å": "Ta 0.000 0.000 0.000; F -1.345 -1.078 0.763; F 1.641 0.817 0.443; F 0.946 -1.625 -0.233; F -0.828 1.462 0.885; C -1.925 -1.425 -2.406; C -0.828 -0.485 -2.906; C 0.356 -1.259 -3.488; N -0.394 0.425 -1.824; C -0.250 1.872 -2.129; C -1.617 2.520 -2.350; C 0.729 2.126 -3.274; H -2.301 -2.044 -3.235; H -1.542 -2.108 -1.631; H -2.767 -0.859 -1.981; H -1.261 0.151 -3.694; H 0.808 -1.904 -2.720; H 1.133 -0.580 -3.866; H 0.020 -1.896 -4.321; H 0.186 2.337 -1.227; H -2.120 2.104 -3.237; H -1.504 3.604 -2.508; H -2.262 2.363 -1.474; H 1.708 1.674 -3.061; H 0.353 1.722 -4.226; H 0.871 3.210 -3.406", "run_times": ["ωB97X-D3(BJ) relaxations of a neutral species, with its vibrations, and its single points in four functionals and with spin–orbit coupling, and its ions at that structure, its Hartree–Fock orbitals and its dipole in small fields, in PySCF (26 atoms): 2,221 s on 16 vCPUs (AMD EPYC).", "ωB97X-D3(BJ) single points of a neutral and its cation, with the neutral's Hartree–Fock orbitals and G0W0 levels, in PySCF (26 atoms): 435 s on 16 vCPUs (Intel Xeon)."]}